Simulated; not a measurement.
{"material": "amorphous SiO₂/largely crystalline HfO₂ with an oxide layer of 75% Be and 25% Sc", "family": "dipole layers between amorphous silica and largely crystalline hafnia", "design": {"dopant": "Sc", "codopant": "Be", "share": 75}, "added_cations_1e14_per_cm2": {"Be": 5.44, "Sc": 1.81}, "method": "Learned potentials made this structure. NEP89 quenched the two films, and PET-MAD relaxed them, and then, with every mass set to 25 u, melted the middle of the stack at 5000 K, held it at 3200 K for 4.5 ps, cooled it to 1400 K in 9 ps and then to 100 K, and relaxed it. r²SCAN at 500 eV (PAW, Γ point, dipole correction) then relaxed it for up to 12 steps, towards 0.12 eV/Å. Atoms tagged 0 stayed where the potentials put them, and those tagged 2 moved as one body. The undoped stacks' and crystalline oxides' values were calculated beforehand in the DFT code, with the same PAW files. A threshold shift is the vacuum step of a blank, which is the same stack with a layer of HfO₂, less this stack's.", "check_against_measurements": "This method missed its check: for six elements, differences between mean shifts were 0.32 V off, where 0.25 was allowed and predicting no change gives 0.44. That supports a large change's direction, and not its size. The other quantities are unchecked. No measured shift was compared for Be. Measured with Sc alone, in other stacks: −0.05 V for a whole film of its oxide, with fixed charge taken out (Adachi et al., ECS Transactions 11(4), 157, 2007).", "limits": "There is no silicon channel, gate metal or fixed charge, and the layer was put at the interface by hand. The potentials have no explicit long-range electrostatics. PET-MAD's energies favour large dipoles more than r²SCAN's do, so it probably exaggerates differences between layers. The slab's free faces can set its gap. The melt's height is fixed by an assumed volume for each oxide, which the added thickness mostly repeats.", "note": "This is one small glass. Its step scatters from glass to glass by 0.6 to 1.2 V, depending on the layer, so only the mean of many is a prediction. A state's shares are as the DFT code divides it among the atoms, and another division would give other shares.", "zero_of_the_shifts": "The blank only adds HfO₂ to HfO₂, which should shift nothing, yet its vacuum step lies 0.26 ± 0.05 V from that of the stack with no layer, for an unknown cause. So the zero of these shifts is unsure by about that much, and those from the blank were mostly more negative than the measured ones.", "threshold_shift_of_all_cells_V": {"mean": 0.051, "standard_error": 0.065, "cells": 128, "mean_from_the_stack_with_no_layer": 0.316}, "r2SCAN": {"vacuum_step_hafnia_less_silica_eV": -1.127, "slab_gap_eV": 4.35, "highest_filled_state_shares": {"O": 0.96, "Si": 0.0, "Hf": 0.04, "Be": 0.0, "Sc": 0.0}, "lowest_empty_state_shares": {"O": 0.29, "Si": 0.01, "Hf": 0.26, "Be": 0.0, "Sc": 0.43}, "threshold_shift_V": -0.728, "largest_force_left_eV_per_angstrom": 0.073, "dopants": {"Be": {"effective_coordination_number": 3.39, "oxygen_bond_angstrom": 1.59, "share_of_its_oxygens_on_Si": 0.72, "share_of_its_oxygens_on_Hf": 0.39}, "Sc": {"effective_coordination_number": 5.56, "oxygen_bond_angstrom": 2.105, "share_of_its_oxygens_on_Si": 0.42, "share_of_its_oxygens_on_Hf": 0.58}}, "Si_O_Si_bridges": 38, "oxygens_on_one_Si": 20, "O_O_bonds": 0}, "structure_from_the_learned_potentials": {"cell_angstrom": [10.5, 10.5, 28.0], "elements": "O O O O O O O O O O Si O O Si O Si O Si Si Si O O Si O Si Si O O O O O O O O O Si Si Si Si O O O O Si Si Si Si O O O O O O Si O Si Si Si O Si Si O O O Si O O O O O O O Hf O O Hf O O O Hf Hf O Hf O Hf Hf Hf Hf O Hf O O Hf O O O Hf Hf Hf O O O O O O O O O O O O Hf Hf O Hf Hf O O O Hf O O Hf O O O O O Hf O O O O O O Hf O O Hf O O O O Hf O O O Be Be Be Be O Be Be O O O O Sc Sc O", "tags": "00000010100110011001011100111000000101111111001101010010101110101011111111121122221111221121212211222221111222121122121111112121212212212211222211111111111111111", "positions_angstrom": [[5.554, 1.892, 6.372], [6.562, 4.452, 5.864], [10.26, 9.547, 7.809], [0.335, 1.472, 8.928], [4.855, 10.169, 7.736], [3.696, 0.195, 5.396], [9.713, 3.09, 11.718], [0.95, 10.071, 5.482], [1.371, 8.465, 12.588], [6.982, 8.707, 7.837], [5.445, 3.518, 6.666], [5.253, 7.288, 13.412], [5.637, 1.416, 10.207], [2.313, 3.588, 6.3], [0.058, 5.784, 8.075], [4.268, 6.383, 9.632], [0.02, 4.927, 13.33], [0.138, 5.9, 6.46], [1.889, 1.726, 8.532], [9.373, 8.54, 16.047], [4.656, 7.613, 8.641], [0.667, 7.282, 10.222], [4.661, 6.027, 12.565], [8.027, 4.07, 9.905], [2.177, 0.62, 5.856], [10.296, 10.442, 9.138], [8.266, 5.431, 14.748], [5.638, 10.255, 14.824], [9.344, 0.777, 12.811], [8.821, 9.131, 5.779], [3.919, 3.954, 6.208], [5.776, 3.847, 8.256], [0.394, 7.495, 6.11], [2.238, 0.575, 7.464], [6.264, 9.827, 5.596], [5.853, 0.033, 11.087], [7.304, 8.705, 6.224], [2.561, 1.59, 15.008], [1.074, 5.919, 9.443], [3.427, 5.254, 13.346], [8.924, 0.161, 10.045], [5.711, 5.594, 9.829], [4.027, 6.658, 11.224], [4.162, 1.682, 10.915], [7.601, 5.665, 6.306], [6.919, 4.729, 9.06], [8.763, 10.269, 11.659], [10.483, 9.212, 15.013], [7.612, 5.646, 7.928], [2.734, 5.904, 9.132], [9.173, 5.46, 5.859], [9.453, 8.8, 11.749], [2.057, 3.175, 7.847], [10.387, 9.056, 6.266], [0.838, 9.786, 10.223], [5.102, 0.3, 6.252], [5.984, 3.285, 12.833], [5.566, 8.991, 8.602], [1.847, 3.258, 12.366], [0.515, 8.535, 11.238], [9.592, 4.466, 14.628], [7.103, 7.134, 5.769], [6.607, 6.702, 17.042], [1.957, 2.213, 5.433], [0.517, 4.046, 11.991], [1.336, 4.87, 5.95], [5.813, 9.254, 10.144], [5.908, 4.923, 12.664], [4.494, 2.923, 12.009], [0.726, 4.787, 10.55], [2.93, 1.739, 9.863], [7.156, 10.324, 11.987], [4.727, 3.317, 16.156], [4.721, 9.77, 18.911], [8.328, 6.919, 19.019], [1.272, 7.212, 21.072], [4.989, 4.371, 18.054], [5.244, 5.086, 15.38], [8.271, 5.846, 22.548], [10.022, 4.546, 22.177], [4.774, 1.962, 21.075], [4.774, 5.843, 22.544], [9.949, 5.83, 18.385], [8.195, 1.333, 18.944], [1.09, 3.097, 17.025], [5.049, 8.251, 17.605], [6.52, 9.795, 22.174], [6.524, 4.55, 22.175], [7.848, 0.57, 15.324], [6.326, 0.692, 18.41], [6.52, 8.323, 20.782], [8.448, 4.491, 18.24], [1.271, 1.961, 21.076], [1.184, 7.115, 18.876], [1.27, 8.652, 22.597], [8.27, 0.593, 22.551], [4.077, 9.177, 14.536], [10.037, 0.528, 18.457], [10.02, 9.797, 22.175], [3.022, 3.072, 20.79], [10.022, 3.073, 20.789], [8.268, 8.652, 22.594], [4.775, 3.403, 22.601], [10.189, 7.249, 16.698], [3.127, 6.848, 17.238], [4.838, 6.814, 19.031], [5.998, 2.659, 14.334], [4.768, 0.593, 22.547], [10.022, 8.322, 20.785], [3.022, 8.324, 20.785], [3.485, 2.801, 14.447], [8.271, 7.211, 21.07], [3.19, 5.33, 18.508], [9.316, 9.592, 17.276], [4.771, 7.211, 21.07], [3.023, 4.546, 22.177], [10.049, 1.78, 16.945], [1.272, 5.842, 22.545], [4.385, 0.274, 11.848], [6.783, 5.462, 18.564], [10.421, 4.498, 16.056], [1.206, 4.542, 18.485], [1.6, 8.191, 17.159], [1.327, 1.802, 18.852], [8.272, 3.404, 22.601], [6.547, 9.58, 17.199], [10.019, 5.794, 20.589], [4.87, 7.702, 15.655], [8.272, 1.96, 21.077], [4.652, 1.776, 18.969], [1.271, 3.4, 22.604], [3.014, 0.545, 20.59], [1.054, 2.088, 15.043], [3.022, 5.796, 20.59], [10.017, 0.544, 20.592], [3.104, 0.451, 18.42], [4.771, 8.651, 22.598], [6.519, 0.545, 20.59], [6.65, 6.55, 15.048], [2.973, 1.738, 16.659], [1.268, 0.592, 22.549], [6.523, 5.795, 20.587], [6.524, 3.074, 20.788], [3.02, 9.798, 22.175], [2.209, 7.807, 14.997], [7.36, 2.746, 12.163], [5.951, 1.802, 16.681], [6.453, 1.297, 15.176], [1.107, 8.492, 14.074], [7.032, 9.754, 15.65], [8.892, 2.319, 12.857], [3.396, 9.439, 16.783], [8.342, 3.338, 11.093], [3.117, 3.637, 13.082], [7.92, 8.323, 15.312], [2.746, 0.147, 14.378], [1.335, 9.82, 18.286], [2.877, 4.38, 16.532], [3.374, 6.056, 15.288], [9.696, 1.02, 14.976], [9.108, 2.918, 14.307]]}, "structure_after_r2SCAN": {"cell_angstrom": [10.5, 10.5, 28.0], "elements": "O O O O O O O O O O Si O O Si O Si O Si Si Si O O Si O Si Si O O O O O O O O O Si Si Si Si O O O O Si Si Si Si O O O O O O Si O Si Si Si O Si Si O O O Si O O O O O O O Hf O O Hf O O O Hf Hf O Hf O Hf Hf Hf Hf O Hf O O Hf O O O Hf Hf Hf O O O O O O O O O O O O Hf Hf O Hf Hf O O O Hf O O Hf O O O O O Hf O O O O O O Hf O O Hf O O O O Hf O O O Be Be Be Be O Be Be O O O O Sc Sc O", "tags": "00000010100110011001011100111000000101111111001101010010101110101011111111121122221111221121212211222221111222121122121111112121212212212211222211111111111111111", "positions_angstrom": [[5.554, 1.892, 6.372], [6.562, 4.452, 5.864], [10.26, 9.547, 7.809], [0.335, 1.472, 8.928], [4.855, 10.169, 7.736], [3.696, 0.195, 5.396], [9.724, 3.017, 11.624], [0.95, 10.071, 5.482], [1.401, 8.457, 12.509], [6.982, 8.707, 7.837], [5.445, 3.518, 6.666], [5.251, 7.215, 13.228], [5.664, 1.33, 10.153], [2.313, 3.588, 6.3], [0.058, 5.784, 8.075], [4.248, 6.353, 9.565], [0.012, 4.829, 13.271], [0.138, 5.9, 6.46], [1.889, 1.726, 8.532], [9.267, 8.408, 15.875], [4.656, 7.613, 8.641], [0.732, 7.28, 10.155], [4.642, 5.936, 12.431], [8.045, 4.083, 9.883], [2.177, 0.62, 5.856], [10.296, 10.442, 9.138], [8.222, 5.344, 14.61], [5.541, 10.128, 14.64], [9.367, 0.716, 12.713], [8.821, 9.131, 5.779], [3.919, 3.954, 6.208], [5.776, 3.847, 8.256], [0.394, 7.495, 6.11], [2.238, 0.575, 7.464], [6.264, 9.827, 5.596], [5.87, -0.029, 11.073], [7.304, 8.705, 6.224], [2.482, 1.468, 14.827], [1.097, 5.898, 9.401], [3.424, 5.138, 13.205], [8.903, 0.129, 10.006], [5.704, 5.593, 9.816], [3.93, 6.583, 11.141], [4.187, 1.617, 10.847], [7.601, 5.665, 6.306], [6.919, 4.729, 9.06], [8.761, 10.196, 11.602], [10.4, 9.108, 14.881], [7.612, 5.646, 7.928], [2.738, 5.856, 9.023], [9.173, 5.46, 5.859], [9.456, 8.728, 11.668], [2.057, 3.175, 7.847], [10.387, 9.056, 6.266], [0.844, 9.797, 10.21], [5.102, 0.3, 6.252], [5.992, 3.215, 12.721], [5.566, 8.991, 8.602], [1.837, 3.168, 12.245], [0.533, 8.511, 11.174], [9.534, 4.37, 14.537], [7.103, 7.134, 5.769], [6.507, 6.582, 16.849], [1.957, 2.213, 5.433], [0.515, 3.981, 11.916], [1.336, 4.87, 5.95], [5.833, 9.187, 10.149], [5.915, 4.855, 12.571], [4.513, 2.879, 11.889], [0.733, 4.784, 10.516], [2.948, 1.696, 9.827], [7.166, 10.25, 11.975], [4.666, 3.185, 15.999], [4.633, 9.588, 18.725], [8.25, 6.731, 18.809], [1.175, 7.002, 20.871], [4.897, 4.214, 17.872], [5.175, 4.964, 15.23], [8.175, 5.636, 22.347], [9.925, 4.337, 21.976], [4.678, 1.753, 20.874], [4.678, 5.634, 22.343], [9.848, 5.623, 18.152], [8.101, 1.16, 18.749], [1.033, 2.925, 16.882], [4.95, 8.089, 17.41], [6.423, 9.586, 21.973], [6.428, 4.34, 21.974], [7.764, 0.436, 15.128], [6.236, 0.52, 18.211], [6.424, 8.113, 20.581], [8.32, 4.317, 18.012], [1.174, 1.751, 20.875], [1.094, 6.912, 18.666], [1.174, 8.442, 22.396], [8.173, 0.384, 22.35], [3.99, 9.054, 14.34], [9.944, 0.359, 18.274], [9.923, 9.588, 21.974], [2.926, 2.863, 20.589], [9.925, 2.863, 20.588], [8.172, 8.443, 22.393], [4.679, 3.193, 22.4], [10.076, 7.11, 16.505], [3.043, 6.706, 17.064], [4.747, 6.64, 18.834], [5.969, 2.56, 14.2], [4.672, 0.384, 22.346], [9.925, 8.113, 20.584], [2.925, 8.114, 20.584], [3.443, 2.654, 14.281], [8.175, 7.001, 20.868], [3.083, 5.179, 18.32], [9.185, 9.446, 17.11], [4.674, 7.002, 20.869], [2.926, 4.337, 21.976], [9.973, 1.631, 16.778], [1.176, 5.632, 22.344], [4.388, 0.223, 11.801], [6.683, 5.316, 18.356], [10.329, 4.389, 15.985], [1.127, 4.354, 18.332], [1.497, 8.03, 16.975], [1.244, 1.62, 18.663], [8.176, 3.194, 22.4], [6.445, 9.425, 16.988], [9.922, 5.584, 20.388], [4.748, 7.556, 15.451], [8.175, 1.751, 20.875], [4.552, 1.591, 18.766], [1.174, 3.191, 22.403], [2.918, 0.335, 20.389], [0.985, 1.996, 14.87], [2.925, 5.586, 20.389], [9.921, 0.335, 20.39], [3.013, 0.266, 18.221], [4.675, 8.442, 22.397], [6.422, 0.336, 20.389], [6.574, 6.43, 14.853], [2.889, 1.588, 16.478], [1.172, 0.383, 22.348], [6.427, 5.586, 20.386], [6.428, 2.864, 20.586], [2.924, 9.589, 21.974], [2.103, 7.662, 14.857], [7.365, 2.668, 12.054], [5.873, 1.647, 16.506], [6.382, 1.176, 15.013], [1.052, 8.43, 13.976], [6.94, 9.627, 15.45], [8.896, 2.25, 12.757], [3.294, 9.289, 16.611], [8.357, 3.27, 11.012], [3.111, 3.537, 12.954], [7.828, 8.205, 15.115], [2.639, 0.013, 14.216], [1.223, 9.649, 18.1], [2.794, 4.233, 16.352], [3.292, 5.926, 15.143], [9.624, 0.912, 14.854], [9.047, 2.834, 14.206]]}, "run_times": ["melt and quench of 2 cells with the learned potential PET-MAD, 64 runs (161 atoms): 1,920 to 4,810 s each on 4 vCPUs (AMD EPYC, Intel Xeon).", "r²SCAN relaxation, 128 runs (161 atoms): 111 to 1,269 s each on 16 vCPUs (AMD EPYC, Intel Xeon).", "HSE06 single point, 4 runs (161 atoms): 605 to 812 s each on 16 vCPUs (AMD EPYC, Intel Xeon)."]}